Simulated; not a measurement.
{"series": "the reactions of one bond (at Ge8–Si100, one of the stack's own Si–Ge bonds) in a stack of SiO₂ on Ge(001), by the reagent", "what_changes": "the reagent", "about": "These values are gathered from the members' own records, and the series may have further members that aren't given here. A pair of members is compared in the methods that have both. The methods disagree on it if two put it in opposite orders, each by more than any stated margin, and it's otherwise too close to tell if one is within that margin. Signs are counted likewise. A percentage is null where the mean size is within the margin. Agreement between methods doesn't show that they're right.", "quantities": [{"quantity": "the barrier from the start, in eV", "methods_and_checks": ["Plane-wave PAW DFT, with waves that fade out about a cutoff of 510 eV and end at 561, the one k-point (¼, ¼, ¼) and 0.01 eV of Gaussian smearing. A learned potential proposed each route, and r²SCAN and HSE06 each relaxed its ends and its elastic band, unless a member's note says otherwise. The other hybrids are single points on HSE06's path, and the other functionals on r²SCAN's. Each member has its own lowest route, so the partner atoms can differ, as well as what the series changes. A route has a start and an end. Each is this route's own local minimum, with the reactants or the products side by side, and their lowest form can lie well under it. Against 10 measured activation energies of H₂'s reaction with dangling bonds and of the H's loss, with zero-point terms, HSE06 was 0.35 eV off on average (16% of their size). That missed our marks, but beat predicting no change between like cases. The others' mean misses were: HISS 0.36 eV (17%), r²SCAN 0.39 eV (18%). At the Si and Ge of a channel, its barriers counted from H₂ in the gas were on average 0.33 eV too low (21%), and its energies to free an H atom 0.48 eV too high (18%). Some of the measured barriers count from H₂ dissolved in the oxide, which could move that first error by 0.1 eV (6%) either way. Those are all in Si, SiGe, SiC or SiO₂, and no other material's, passivant's or step's energy was checked."], "members": [{"member": "H that leaves", "note": "The step is Si–H–Ge → Si–Ge + H on a nearby anion, in a cell of charge +1. In HSE06 and r²SCAN the program warned that an end may lie above its minimum, which would make the barrier from it too low. In HSE06 the path passes a well of at least 0.77 eV, so it is more than one step, and only one of its tops was climbed. In HSE06 the path dips at least 0.21 eV under its end on that side of the top, so the barrier from that dip is higher. In r²SCAN the path passes a well of at least 0.89 eV, so it is more than one step, and only one of its tops was climbed. In r²SCAN the path dips at least 0.36 eV under its end on that side of the top, so the barrier from that dip is higher. In r²SCAN another route's end, with the products placed otherwise, lies 0.81 eV under this one's, so the barrier from there is that much higher.", "HSE06": 1.16, "HISS": 1.3, "r²SCAN": 1.08}, {"member": "HF", "note": "The step is Si–Ge + HF → Si–F + H–Ge. In HSE06 and r²SCAN the program warned that an end may lie above its minimum, which would make the barrier from it too low. In HSE06 the path passes a well of at least 0.41 eV, so it is more than one step, and only one of its tops was climbed. In HSE06 the path dips at least 0.10 eV under its start on that side of the top, so the barrier from that dip is higher. In r²SCAN the path dips at least 0.11 eV under its start on that side of the top, so the barrier from that dip is higher.", "HSE06": 1.51, "HISS": 1.63, "r²SCAN": 1.31, "r²SCAN+rVV10": 1.31, "RPBE": 1.34}, {"member": "H₂", "note": "The step is Si–Ge + H₂ → Si–H + H–Ge. In r²SCAN another route's start, with the reactants placed otherwise, lies 0.12 eV under this one's, so the barrier from there is that much higher.", "HSE06": 2.14, "HISS": 2.33, "r²SCAN": 2.05, "r²SCAN+rVV10": 2.05, "RPBE": 2.04}, {"member": "H₂O", "note": "The step is Si–Ge + H₂O → Si–OH + H–Ge. In HSE06 the step between the relaxed ends differs from its name, as Si100–O202 is bonded at both ends. The two paths differ in whether Si100–O202 changes, so some of the functionals' spread may come from that.", "HSE06": 1.02, "HISS": 1.12, "r²SCAN": 0.96, "r²SCAN+rVV10": 0.95, "RPBE": 0.9}], "agreement": {"margin": 0.05, "all methods": {"on_each_member's_sign": {"agree": 4, "disagree": 0}, "on_each_pair's_order": {"agree": 6, "disagree": 0}}, "HISS against HSE06": {"on_each_member's_sign": {"agree": 4, "disagree": 0}, "on_each_pair's_order": {"agree": 6, "disagree": 0}, "mean_difference": 0.138, "mean_absolute_difference_as_percent_of_the_mean_size": 9.4, "mean_absolute_difference_in_changes_between_members_as_percent_of_their_mean_size": 7.8}, "r²SCAN against HSE06": {"on_each_member's_sign": {"agree": 4, "disagree": 0}, "on_each_pair's_order": {"agree": 6, "disagree": 0}, "mean_difference": -0.108, "mean_absolute_difference_as_percent_of_the_mean_size": 7.4, "mean_absolute_difference_in_changes_between_members_as_percent_of_their_mean_size": 11.6}, "r²SCAN+rVV10 against HSE06": {"on_each_member's_sign": {"agree": 3, "disagree": 0}, "on_each_pair's_order": {"agree": 3, "disagree": 0}, "mean_difference": -0.12, "mean_absolute_difference_as_percent_of_the_mean_size": 7.7, "mean_absolute_difference_in_changes_between_members_as_percent_of_their_mean_size": 11.6}, "RPBE against HSE06": {"on_each_member's_sign": {"agree": 3, "disagree": 0}, "on_each_pair's_order": {"agree": 3, "disagree": 0}, "mean_difference": -0.13, "mean_absolute_difference_as_percent_of_the_mean_size": 8.4, "mean_absolute_difference_in_changes_between_members_as_percent_of_their_mean_size": 6.2}}}, {"quantity": "the reverse barrier, in eV", "methods_and_checks": ["Plane-wave PAW DFT, with waves that fade out about a cutoff of 510 eV and end at 561, the one k-point (¼, ¼, ¼) and 0.01 eV of Gaussian smearing. A learned potential proposed each route, and r²SCAN and HSE06 each relaxed its ends and its elastic band, unless a member's note says otherwise. The other hybrids are single points on HSE06's path, and the other functionals on r²SCAN's. Each member has its own lowest route, so the partner atoms can differ, as well as what the series changes. A route has a start and an end. Each is this route's own local minimum, with the reactants or the products side by side, and their lowest form can lie well under it. Against 10 measured activation energies of H₂'s reaction with dangling bonds and of the H's loss, with zero-point terms, HSE06 was 0.35 eV off on average (16% of their size). That missed our marks, but beat predicting no change between like cases. The others' mean misses were: HISS 0.36 eV (17%), r²SCAN 0.39 eV (18%). At the Si and Ge of a channel, its barriers counted from H₂ in the gas were on average 0.33 eV too low (21%), and its energies to free an H atom 0.48 eV too high (18%). Some of the measured barriers count from H₂ dissolved in the oxide, which could move that first error by 0.1 eV (6%) either way. Those are all in Si, SiGe, SiC or SiO₂, and no other material's, passivant's or step's energy was checked."], "members": [{"member": "H that leaves", "note": "The step is Si–H–Ge → Si–Ge + H on a nearby anion, in a cell of charge +1. In HSE06 and r²SCAN the program warned that an end may lie above its minimum, which would make the barrier from it too low. In HSE06 the path passes a well of at least 0.77 eV, so it is more than one step, and only one of its tops was climbed. In HSE06 the path dips at least 0.21 eV under its end on that side of the top, so the barrier from that dip is higher. In r²SCAN the path passes a well of at least 0.89 eV, so it is more than one step, and only one of its tops was climbed. In r²SCAN the path dips at least 0.36 eV under its end on that side of the top, so the barrier from that dip is higher. In r²SCAN another route's end, with the products placed otherwise, lies 0.81 eV under this one's, so the barrier from there is that much higher.", "HSE06": 0.82, "HISS": 0.95, "r²SCAN": 0.64}, {"member": "HF", "note": "The step is Si–Ge + HF → Si–F + H–Ge. In HSE06 and r²SCAN the program warned that an end may lie above its minimum, which would make the barrier from it too low. In HSE06 the path passes a well of at least 0.41 eV, so it is more than one step, and only one of its tops was climbed. In HSE06 the path dips at least 0.10 eV under its start on that side of the top, so the barrier from that dip is higher. In r²SCAN the path dips at least 0.11 eV under its start on that side of the top, so the barrier from that dip is higher.", "HSE06": 1.8, "HISS": 2.01, "r²SCAN": 1.76, "r²SCAN+rVV10": 1.76, "RPBE": 1.47}, {"member": "H₂", "note": "The step is Si–Ge + H₂ → Si–H + H–Ge. In r²SCAN another route's start, with the reactants placed otherwise, lies 0.12 eV under this one's, so the barrier from there is that much higher.", "HSE06": 1.3, "HISS": 1.52, "r²SCAN": 1.26, "r²SCAN+rVV10": 1.25, "RPBE": 1.05}, {"member": "H₂O", "note": "The step is Si–Ge + H₂O → Si–OH + H–Ge. In HSE06 the step between the relaxed ends differs from its name, as Si100–O202 is bonded at both ends. The two paths differ in whether Si100–O202 changes, so some of the functionals' spread may come from that.", "HSE06": 0.97, "HISS": 1.14, "r²SCAN": 1.01, "r²SCAN+rVV10": 1.0, "RPBE": 0.8}], "agreement": {"margin": 0.05, "all methods": {"on_each_member's_sign": {"agree": 4, "disagree": 0}, "on_each_pair's_order": {"agree": 6, "disagree": 0}}, "HISS against HSE06": {"on_each_member's_sign": {"agree": 4, "disagree": 0}, "on_each_pair's_order": {"agree": 6, "disagree": 0}, "mean_difference": 0.182, "mean_absolute_difference_as_percent_of_the_mean_size": 14.9, "mean_absolute_difference_in_changes_between_members_as_percent_of_their_mean_size": 9.5}, "r²SCAN against HSE06": {"on_each_member's_sign": {"agree": 4, "disagree": 0}, "on_each_pair's_order": {"agree": 6, "disagree": 0}, "mean_difference": -0.055, "mean_absolute_difference_as_percent_of_the_mean_size": 6.1, "mean_absolute_difference_in_changes_between_members_as_percent_of_their_mean_size": 20.2}, "r²SCAN+rVV10 against HSE06": {"on_each_member's_sign": {"agree": 3, "disagree": 0}, "on_each_pair's_order": {"agree": 3, "disagree": 0}, "mean_difference": -0.02, "mean_absolute_difference_as_percent_of_the_mean_size": 2.9, "mean_absolute_difference_in_changes_between_members_as_percent_of_their_mean_size": 9.6}, "RPBE against HSE06": {"on_each_member's_sign": {"agree": 3, "disagree": 0}, "on_each_pair's_order": {"agree": 3, "disagree": 0}, "mean_difference": -0.25, "mean_absolute_difference_as_percent_of_the_mean_size": 18.4, "mean_absolute_difference_in_changes_between_members_as_percent_of_their_mean_size": 19.3}}}, {"quantity": "the reaction energy, in eV", "methods_and_checks": ["Plane-wave PAW DFT, with waves that fade out about a cutoff of 510 eV and end at 561, the one k-point (¼, ¼, ¼) and 0.01 eV of Gaussian smearing. A learned potential proposed each route, and r²SCAN and HSE06 each relaxed its ends and its elastic band, unless a member's note says otherwise. The other hybrids are single points on HSE06's path, and the other functionals on r²SCAN's. Each member has its own lowest route, so the partner atoms can differ, as well as what the series changes. A route has a start and an end. Each is this route's own local minimum, with the reactants or the products side by side, and their lowest form can lie well under it. Against 10 measured activation energies of H₂'s reaction with dangling bonds and of the H's loss, with zero-point terms, HSE06 was 0.35 eV off on average (16% of their size). That missed our marks, but beat predicting no change between like cases. The others' mean misses were: HISS 0.36 eV (17%), r²SCAN 0.39 eV (18%). At the Si and Ge of a channel, its barriers counted from H₂ in the gas were on average 0.33 eV too low (21%), and its energies to free an H atom 0.48 eV too high (18%). Some of the measured barriers count from H₂ dissolved in the oxide, which could move that first error by 0.1 eV (6%) either way. Those are all in Si, SiGe, SiC or SiO₂, and no other material's, passivant's or step's energy was checked."], "members": [{"member": "H that leaves", "note": "The step is Si–H–Ge → Si–Ge + H on a nearby anion, in a cell of charge +1. In HSE06 and r²SCAN the program warned that an end may lie above its minimum, which would make the barrier from it too low. In HSE06 the path passes a well of at least 0.77 eV, so it is more than one step, and only one of its tops was climbed. In HSE06 the path dips at least 0.21 eV under its end on that side of the top, so the barrier from that dip is higher. In r²SCAN the path passes a well of at least 0.89 eV, so it is more than one step, and only one of its tops was climbed. In r²SCAN the path dips at least 0.36 eV under its end on that side of the top, so the barrier from that dip is higher. In r²SCAN another route's end, with the products placed otherwise, lies 0.81 eV under this one's, so the barrier from there is that much higher.", "HSE06": 0.33, "HISS": 0.34, "r²SCAN": 0.44}, {"member": "HF", "note": "The step is Si–Ge + HF → Si–F + H–Ge. In HSE06 and r²SCAN the program warned that an end may lie above its minimum, which would make the barrier from it too low. In HSE06 the path passes a well of at least 0.41 eV, so it is more than one step, and only one of its tops was climbed. In HSE06 the path dips at least 0.10 eV under its start on that side of the top, so the barrier from that dip is higher. In r²SCAN the path dips at least 0.11 eV under its start on that side of the top, so the barrier from that dip is higher.", "HSE06": -0.3, "HISS": -0.38, "r²SCAN": -0.45, "r²SCAN+rVV10": -0.45, "RPBE": -0.14}, {"member": "H₂", "note": "The step is Si–Ge + H₂ → Si–H + H–Ge. In r²SCAN another route's start, with the reactants placed otherwise, lies 0.12 eV under this one's, so the barrier from there is that much higher.", "HSE06": 0.83, "HISS": 0.8, "r²SCAN": 0.8, "r²SCAN+rVV10": 0.79, "RPBE": 0.99}, {"member": "H₂O", "note": "The step is Si–Ge + H₂O → Si–OH + H–Ge. In HSE06 the step between the relaxed ends differs from its name, as Si100–O202 is bonded at both ends. The two paths differ in whether Si100–O202 changes, so some of the functionals' spread may come from that.", "HSE06": 0.05, "HISS": -0.02, "r²SCAN": -0.06, "r²SCAN+rVV10": -0.05, "RPBE": 0.1}], "agreement": {"margin": 0.05, "all methods": {"on_each_member's_sign": {"agree": 3, "disagree": 1}, "on_each_pair's_order": {"agree": 6, "disagree": 0}}, "HISS against HSE06": {"on_each_member's_sign": {"agree": 3, "disagree": 0, "too_close_to_tell": 1}, "on_each_pair's_order": {"agree": 6, "disagree": 0}, "mean_difference": -0.0425, "mean_absolute_difference_as_percent_of_the_mean_size": 12.6, "mean_absolute_difference_in_changes_between_members_as_percent_of_their_mean_size": 8.4}, "r²SCAN against HSE06": {"on_each_member's_sign": {"agree": 3, "disagree": 0, "too_close_to_tell": 1}, "on_each_pair's_order": {"agree": 6, "disagree": 0}, "mean_difference": -0.045, "mean_absolute_difference_as_percent_of_the_mean_size": 26.5, "mean_absolute_difference_in_changes_between_members_as_percent_of_their_mean_size": 23.4}, "r²SCAN+rVV10 against HSE06": {"on_each_member's_sign": {"agree": 2, "disagree": 0, "too_close_to_tell": 1}, "on_each_pair's_order": {"agree": 3, "disagree": 0}, "mean_difference": -0.0967, "mean_absolute_difference_as_percent_of_the_mean_size": 24.6, "mean_absolute_difference_in_changes_between_members_as_percent_of_their_mean_size": 9.7}, "RPBE against HSE06": {"on_each_member's_sign": {"agree": 2, "disagree": 0, "too_close_to_tell": 1}, "on_each_pair's_order": {"agree": 3, "disagree": 0}, "mean_difference": 0.123, "mean_absolute_difference_as_percent_of_the_mean_size": 31.4, "mean_absolute_difference_in_changes_between_members_as_percent_of_their_mean_size": 9.7}}}, {"quantity": "the top's height over the separated reactants, with the site neutral, any molecule in the gas and any carrier at the band edge of Ge, in eV", "methods_and_checks": ["Plane-wave PAW DFT, with waves that fade out about a cutoff of 510 eV and end at 561, the one k-point (¼, ¼, ¼) and 0.01 eV of Gaussian smearing. A learned potential proposed each route, and r²SCAN and HSE06 each relaxed its ends and its elastic band, unless a member's note says otherwise. The other hybrids are single points on HSE06's path, and the other functionals on r²SCAN's. Each member has its own lowest route, so the partner atoms can differ, as well as what the series changes. A route has a start and an end. Each is this route's own local minimum, with the reactants or the products side by side, and their lowest form can lie well under it. Against 10 measured activation energies of H₂'s reaction with dangling bonds and of the H's loss, with zero-point terms, HSE06 was 0.35 eV off on average (16% of their size). That missed our marks, but beat predicting no change between like cases. The others' mean misses were: HISS 0.36 eV (17%), r²SCAN 0.39 eV (18%). At the Si and Ge of a channel, its barriers counted from H₂ in the gas were on average 0.33 eV too low (21%), and its energies to free an H atom 0.48 eV too high (18%). Some of the measured barriers count from H₂ dissolved in the oxide, which could move that first error by 0.1 eV (6%) either way. Those are all in Si, SiGe, SiC or SiO₂, and no other material's, passivant's or step's energy was checked."], "members": [{"member": "HF", "note": "The step is Si–Ge + HF → Si–F + H–Ge. In HSE06 and r²SCAN the program warned that an end may lie above its minimum, which would make the barrier from it too low. In HSE06 the path passes a well of at least 0.41 eV, so it is more than one step, and only one of its tops was climbed. In HSE06 the path dips at least 0.10 eV under its start on that side of the top, so the barrier from that dip is higher. In r²SCAN the path dips at least 0.11 eV under its start on that side of the top, so the barrier from that dip is higher.", "HSE06": 1.45, "HISS": 1.52, "r²SCAN": 1.08, "r²SCAN+rVV10": 0.93, "RPBE": 1.58}, {"member": "H₂", "note": "The step is Si–Ge + H₂ → Si–H + H–Ge. In r²SCAN another route's start, with the reactants placed otherwise, lies 0.12 eV under this one's, so the barrier from there is that much higher.", "HSE06": 2.28, "HISS": 2.43, "r²SCAN": 2.14, "r²SCAN+rVV10": 2.04, "RPBE": 2.38}, {"member": "H₂O", "note": "The step is Si–Ge + H₂O → Si–OH + H–Ge. In HSE06 the step between the relaxed ends differs from its name, as Si100–O202 is bonded at both ends. The two paths differ in whether Si100–O202 changes, so some of the functionals' spread may come from that.", "HSE06": 1.02, "HISS": 1.07, "r²SCAN": 0.74, "r²SCAN+rVV10": 0.53, "RPBE": 1.39}], "agreement": {"margin": 0.05, "all methods": {"on_each_member's_sign": {"agree": 3, "disagree": 0}, "on_each_pair's_order": {"agree": 3, "disagree": 0}}, "HISS against HSE06": {"on_each_member's_sign": {"agree": 3, "disagree": 0}, "on_each_pair's_order": {"agree": 3, "disagree": 0}, "mean_difference": 0.09, "mean_absolute_difference_as_percent_of_the_mean_size": 5.7, "mean_absolute_difference_in_changes_between_members_as_percent_of_their_mean_size": 7.9}, "r²SCAN against HSE06": {"on_each_member's_sign": {"agree": 3, "disagree": 0}, "on_each_pair's_order": {"agree": 3, "disagree": 0}, "mean_difference": -0.263, "mean_absolute_difference_as_percent_of_the_mean_size": 16.6, "mean_absolute_difference_in_changes_between_members_as_percent_of_their_mean_size": 18.3}, "r²SCAN+rVV10 against HSE06": {"on_each_member's_sign": {"agree": 3, "disagree": 0}, "on_each_pair's_order": {"agree": 3, "disagree": 0}, "mean_difference": -0.417, "mean_absolute_difference_as_percent_of_the_mean_size": 26.3, "mean_absolute_difference_in_changes_between_members_as_percent_of_their_mean_size": 22.2}, "RPBE against HSE06": {"on_each_member's_sign": {"agree": 3, "disagree": 0}, "on_each_pair's_order": {"agree": 3, "disagree": 0}, "mean_difference": 0.2, "mean_absolute_difference_as_percent_of_the_mean_size": 12.6, "mean_absolute_difference_in_changes_between_members_as_percent_of_their_mean_size": 21.4}}}]}